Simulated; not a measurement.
{"material": "amorphous SiO₂/largely crystalline HfO₂ with an oxide layer of 50% Al and 50% Be, at 3.6×10¹⁴ cations/cm²", "family": "thinner and thicker dipole layers between amorphous silica and largely crystalline hafnia", "design": {"dopant": "Be", "codopant": "Al", "share": 50, "cations": 4}, "added_cations_1e14_per_cm2": {"Al": 1.81, "Be": 1.81}, "method": "Learned potentials made this structure. NEP89 quenched the two films, and PET-MAD relaxed them, and then, with every mass set to 25 u, melted the middle of the stack at 5000 K, held it at 3200 K for 4.5 ps, cooled it to 1400 K in 9 ps and then to 100 K, and relaxed it. r²SCAN at 500 eV (PAW, Γ point, dipole correction) then relaxed it for up to 12 steps, towards 0.12 eV/Å. Atoms tagged 0 stayed where the potentials put them, and those tagged 2 moved as one body. The undoped stacks' and crystalline oxides' values were calculated beforehand in the DFT code, with the same PAW files. A threshold shift is the vacuum step of a blank, which is the same stack with a layer of HfO₂, less this stack's. The blank's layer has as many cations as this one. What HSE06 adds to the blank is taken from a blank with eight. No cell was tested for whether bonds still join the silica to the hafnia.", "check_against_measurements": "At this dose the method failed its check. With La, Al and Y, mean shifts from the blank were 0.165 V off, where predicting no shift gives 0.166, though the three came out in the measured order. From the stack with no layer, which wasn't the check's zero, they were 0.05 V off. The measured values were interpolated or scaled from other doses, and the other elements and quantities are unchecked at this one. Measured with Al alone, in other stacks: +40 mV for each 10¹⁴/cm² (Suarez-Segovia et al., IEEE Electron Device Letters), and +0.12 V for 0.56 nm of its oxide (Zheng et al., IEEE Transactions on Electron Devices, 2022). No measured shift was compared for Be.", "limits": "There is no silicon channel, gate metal or fixed charge, and the layer was put at the interface by hand. The potentials have no explicit long-range electrostatics. PET-MAD's energies favour large dipoles more than r²SCAN's do, so it probably exaggerates differences between layers. The slab's free faces can set its gap. The melt's height is fixed by an assumed volume for each oxide, which the added thickness mostly repeats.", "note": "This is one small glass. Its step scatters from glass to glass by 0.6 to 1.2 V, depending on the layer, so only the mean of many is a prediction. A state's shares are as the DFT code divides it among the atoms, and another division would give other shares.", "zero_of_the_shifts": "The blank only adds HfO₂ to HfO₂, which should shift nothing, yet its vacuum step lies 0.21 ± 0.05 V from that of the stack with no layer, for an unknown cause. So the zero of these shifts is unsure by about that much, and those from the blank were mostly more negative than the measured ones.", "threshold_shift_of_all_cells_V": {"mean": 0.135, "standard_error": 0.071, "cells": 126, "mean_from_the_stack_with_no_layer": 0.341}, "r2SCAN": {"vacuum_step_hafnia_less_silica_eV": -2.291, "slab_gap_eV": 4.047, "highest_filled_state_shares": {"O": 0.95, "Si": 0.02, "Hf": 0.01, "Al": 0.01, "Be": 0.01}, "lowest_empty_state_shares": {"O": 0.39, "Si": 0.0, "Hf": 0.61, "Al": 0.0, "Be": 0.0}, "threshold_shift_V": 1.777, "largest_force_left_eV_per_angstrom": 0.333, "dopants": {"Al": {"effective_coordination_number": 4.03, "oxygen_bond_angstrom": 1.801, "share_of_its_oxygens_on_Si": 0.56, "share_of_its_oxygens_on_Hf": 0.56}, "Be": {"effective_coordination_number": 2.87, "oxygen_bond_angstrom": 1.553, "share_of_its_oxygens_on_Si": 0.33, "share_of_its_oxygens_on_Hf": 0.83}}, "Si_O_Si_bridges": 42, "oxygens_on_one_Si": 12, "O_O_bonds": 0}, "structure_from_the_learned_potentials": {"cell_angstrom": [10.5, 10.5, 27.0], "elements": "O O O Si O O Si O O Si Si Si O O Si Si O Si O Si O Si Si Si O O Si O Si O O O Si Si O O Si O O Si O O Si O O O O O O O O O O Si O Si Si O O Si O O O O O O O O Si O O O O Hf Hf O O O O O O O O Hf Hf O O Hf O O O Hf O O O O Hf Hf O O O O Hf O Hf O O O Hf O Hf Hf O O O O O Hf Hf Hf O O O Hf Hf O O Hf O Hf O O O Hf O Hf O O O O Hf O Hf O O O O Al O O Al Be Be", "tags": "011011110011110001000010000011011101011110111101000011001110011110001010212112212221211212111111112222111222212212111221122122111222221121122211111111111", "positions_angstrom": [[9.99, 1.163, 5.242], [0.075, 1.858, 12.195], [5.244, 0.701, 13.298], [6.334, 0.602, 7.032], [10.182, 8.166, 9.22], [6.127, 6.111, 14.625], [7.274, 7.379, 14.632], [0.05, 9.722, 11.258], [8.33, 4.993, 7.734], [7.31, 4.896, 8.999], [1.191, 2.814, 8.718], [6.243, 10.472, 9.873], [6.478, 8.757, 14.789], [7.107, 0.691, 10.976], [10.016, 8.405, 7.623], [2.273, 7.023, 6.852], [2.165, 5.665, 5.954], [5.733, 7.575, 9.593], [5.89, 4.426, 8.318], [10.462, 2.546, 6.031], [2.137, 4.033, 8.023], [7.879, 7.685, 5.809], [3.094, 4.276, 11.756], [8.198, 4.75, 6.118], [9.816, 9.944, 7.122], [5.176, 10.099, 6.48], [4.969, 8.501, 6.702], [7.59, 0.715, 6.013], [7.871, 3.91, 11.897], [6.904, 6.45, 9.454], [8.616, 7.689, 7.246], [4.15, 4.899, 12.869], [10.118, 7.395, 13.436], [0.392, 8.267, 10.679], [2.608, 6.528, 8.377], [7.699, 3.995, 10.261], [9.007, 10.452, 5.797], [9.463, 4.227, 12.102], [2.587, 5.379, 10.709], [0.283, 3.356, 11.674], [3.827, 3.042, 10.968], [3.49, 7.952, 6.257], [5.602, 4.811, 13.612], [10.38, 7.208, 11.835], [0.429, 3.386, 10.033], [9.947, 9.2, 17.509], [8.546, 9.016, 5.045], [8.46, 7.312, 13.584], [6.987, 0.029, 8.397], [0.841, 7.789, 6.901], [8.214, 6.169, 5.275], [1.482, 3.083, 5.67], [4.462, 6.965, 10.377], [3.606, 0.647, 13.26], [6.249, 7.796, 5.964], [5.566, 3.624, 6.919], [2.916, 6.75, 9.949], [5.377, 3.605, 14.716], [2.276, 1.69, 9.272], [2.477, 4.132, 6.438], [10.492, 2.224, 7.614], [7.437, 2.621, 12.717], [6.24, 8.905, 10.35], [4.759, 0.722, 9.759], [4.009, 9.251, 16.396], [5.664, 2.043, 7.232], [4.088, 3.887, 6.291], [4.992, 8.235, 8.291], [3.481, 1.526, 10.392], [6.736, 4.058, 5.871], [1.979, 7.966, 10.47], [9.41, 3.754, 5.688], [3.564, 0.445, 19.941], [8.934, 0.373, 17.857], [2.151, 5.702, 20.426], [0.261, 6.242, 14.386], [5.468, 0.514, 17.554], [8.772, 2.203, 21.906], [8.774, 9.199, 21.907], [2.31, 5.693, 18.251], [1.036, 0.452, 20.141], [6.287, 3.953, 20.141], [0.714, 9.203, 21.953], [6.194, 5.6, 16.808], [10.068, 0.451, 21.533], [2.224, 3.911, 16.021], [7.826, 7.11, 16.174], [2.152, 9.202, 20.426], [4.176, 5.664, 16.654], [8.773, 5.703, 21.908], [10.138, 1.144, 14.968], [9.003, 3.949, 17.69], [7.694, 0.666, 16.163], [7.547, 3.958, 16.324], [7.641, 5.686, 18.323], [5.489, 3.9, 17.784], [3.442, 7.432, 17.669], [6.246, 2.334, 16.731], [8.815, 7.446, 19.949], [3.522, 9.2, 21.899], [8.816, 0.447, 19.95], [0.714, 2.203, 21.954], [0.954, 2.15, 16.132], [5.52, 7.52, 17.515], [1.033, 5.628, 16.069], [6.288, 0.454, 20.141], [3.562, 3.949, 19.943], [1.034, 3.952, 20.138], [4.815, 7.452, 21.528], [10.152, 5.952, 17.545], [7.404, 9.203, 20.434], [2.15, 2.203, 20.426], [7.511, 9.214, 18.242], [5.962, 2.202, 21.954], [2.05, 7.567, 16.106], [4.176, 2.241, 16.441], [1.658, 3.862, 12.408], [4.815, 0.451, 21.526], [10.068, 3.951, 21.532], [10.201, 0.116, 12.951], [2.369, 2.211, 18.242], [1.037, 7.451, 20.14], [6.289, 7.453, 20.143], [3.467, 3.979, 17.704], [4.815, 3.952, 21.527], [5.962, 5.702, 21.955], [1.905, 0.299, 16.31], [6.064, 9.28, 16.673], [8.256, 0.234, 13.516], [7.402, 2.203, 20.433], [3.52, 2.2, 21.897], [3.522, 5.703, 21.898], [0.715, 5.701, 21.953], [10.068, 7.451, 21.532], [3.031, 0.703, 11.718], [8.957, 7.523, 17.859], [3.564, 7.448, 19.941], [7.634, 2.223, 18.295], [2.557, 9.186, 18.404], [8.813, 3.95, 19.95], [7.403, 5.703, 20.435], [5.962, 9.204, 21.954], [3.404, 0.443, 17.734], [10.147, 1.985, 17.69], [2.896, 9.824, 13.887], [6.795, 4.984, 12.531], [3.064, 1.958, 14.09], [2.384, 9.256, 15.435], [10.284, 3.913, 16.125], [0.142, 8.852, 13.961], [6.851, 0.994, 12.638], [8.625, 0.778, 14.915], [4.0, 2.764, 14.953]]}, "structure_after_r2SCAN": {"cell_angstrom": [10.5, 10.5, 27.0], "elements": "O O O Si O O Si O O Si Si Si O O Si Si O Si O Si O Si Si Si O O Si O Si O O O Si Si O O Si O O Si O O Si O O O O O O O O O O Si O Si Si O O Si O O O O O O O O Si O O O O Hf Hf O O O O O O O O Hf Hf O O Hf O O O Hf O O O O Hf Hf O O O O Hf O Hf O O O Hf O Hf Hf O O O O O Hf Hf Hf O O O Hf Hf O O Hf O Hf O O O Hf O Hf O O O O Hf O Hf O O O O Al O O Al Be Be", "tags": "011011110011110001000010000011011101011110111101000011001110011110001010212112212221211212111111112222111222212212111221122122111222221121122211111111111", "positions_angstrom": [[9.99, 1.163, 5.242], [0.062, 1.906, 12.154], [5.24, 0.677, 13.204], [6.334, 0.602, 7.032], [10.195, 8.189, 9.22], [6.067, 6.196, 14.369], [7.227, 7.456, 14.387], [0.13, 9.769, 11.244], [8.33, 4.993, 7.734], [7.31, 4.896, 8.999], [1.184, 2.815, 8.676], [6.215, 10.484, 9.835], [6.4, 8.813, 14.509], [7.08, 0.766, 10.888], [10.016, 8.405, 7.623], [2.273, 7.023, 6.852], [2.165, 5.665, 5.954], [5.742, 7.582, 9.593], [5.89, 4.426, 8.318], [10.462, 2.546, 6.031], [2.137, 4.033, 8.023], [7.879, 7.685, 5.809], [3.041, 4.296, 11.631], [8.198, 4.75, 6.118], [9.816, 9.944, 7.122], [5.176, 10.099, 6.48], [4.969, 8.501, 6.702], [7.59, 0.715, 6.013], [7.872, 3.864, 11.847], [6.913, 6.448, 9.476], [8.616, 7.689, 7.246], [4.116, 4.942, 12.695], [10.169, 7.448, 13.383], [0.468, 8.327, 10.632], [2.608, 6.528, 8.377], [7.714, 3.935, 10.215], [9.007, 10.452, 5.797], [9.446, 4.244, 12.064], [2.499, 5.443, 10.661], [0.271, 3.402, 11.617], [3.759, 3.076, 10.816], [3.49, 7.952, 6.257], [5.546, 4.854, 13.439], [10.49, 7.28, 11.808], [0.434, 3.397, 9.994], [9.802, 9.247, 17.244], [8.546, 9.016, 5.045], [8.508, 7.487, 13.441], [6.987, 0.029, 8.397], [0.841, 7.789, 6.901], [8.214, 6.169, 5.275], [1.482, 3.083, 5.67], [4.478, 6.948, 10.37], [3.597, 0.67, 13.109], [6.249, 7.796, 5.964], [5.566, 3.624, 6.919], [2.931, 6.792, 9.925], [5.256, 3.722, 14.608], [2.25, 1.659, 9.168], [2.477, 4.132, 6.438], [10.492, 2.224, 7.614], [7.45, 2.595, 12.721], [6.22, 8.926, 10.357], [4.751, 0.738, 9.647], [3.857, 9.254, 16.15], [5.664, 2.043, 7.232], [4.088, 3.887, 6.291], [4.992, 8.235, 8.291], [3.47, 1.54, 10.258], [6.736, 4.058, 5.871], [2.052, 8.061, 10.419], [9.41, 3.754, 5.688], [3.405, 0.471, 19.658], [8.771, 0.418, 17.571], [1.993, 5.728, 20.143], [0.168, 6.226, 14.288], [5.33, 0.541, 17.269], [8.614, 2.229, 21.622], [8.615, 9.225, 21.624], [2.143, 5.699, 17.959], [0.878, 0.478, 19.857], [6.129, 3.979, 19.858], [0.556, 9.229, 21.669], [6.076, 5.634, 16.52], [9.909, 0.477, 21.25], [2.176, 3.905, 15.74], [7.722, 7.146, 15.927], [1.994, 9.228, 20.143], [4.047, 5.701, 16.425], [8.614, 5.729, 21.625], [10.03, 1.154, 14.899], [8.852, 3.999, 17.461], [7.54, 0.722, 15.878], [7.455, 4.003, 16.054], [7.478, 5.723, 18.057], [5.385, 3.94, 17.518], [3.333, 7.503, 17.382], [6.114, 2.378, 16.425], [8.657, 7.472, 19.665], [3.364, 9.226, 21.616], [8.657, 0.473, 19.666], [0.555, 2.229, 21.67], [0.853, 2.185, 16.067], [5.406, 7.557, 17.227], [0.963, 5.621, 15.964], [6.13, 0.48, 19.857], [3.404, 3.975, 19.66], [0.876, 3.978, 19.855], [4.657, 7.478, 21.244], [9.988, 5.976, 17.353], [7.245, 9.229, 20.15], [1.992, 2.229, 20.142], [7.362, 9.256, 17.963], [5.803, 2.228, 21.671], [1.906, 7.562, 15.897], [4.04, 2.284, 16.24], [1.634, 3.902, 12.35], [4.656, 0.477, 21.243], [9.909, 3.977, 21.249], [10.28, 0.185, 12.903], [2.176, 2.229, 17.944], [0.879, 7.477, 19.856], [6.13, 7.479, 19.859], [3.385, 4.002, 17.46], [4.657, 3.978, 21.244], [5.804, 5.727, 21.672], [1.746, 0.299, 16.044], [5.904, 9.321, 16.377], [8.305, 0.171, 13.33], [7.244, 2.229, 20.149], [3.362, 2.226, 21.613], [3.364, 5.729, 21.614], [0.557, 5.727, 21.669], [9.909, 7.477, 21.249], [3.049, 0.702, 11.566], [8.825, 7.574, 17.597], [3.406, 7.474, 19.658], [7.457, 2.248, 18.02], [2.386, 9.209, 18.138], [8.654, 3.976, 19.666], [7.244, 5.729, 20.151], [5.804, 9.23, 21.671], [3.27, 0.423, 17.423], [9.976, 2.031, 17.558], [2.794, 9.888, 13.698], [6.774, 4.947, 12.404], [3.069, 2.022, 13.843], [1.958, 9.214, 15.076], [10.222, 3.929, 15.986], [0.336, 8.862, 14.016], [6.853, 0.966, 12.553], [8.55, 0.804, 14.708], [3.776, 2.919, 14.799]]}, "run_times": ["melt and quench of 2 cells with the learned potential PET-MAD, 64 runs (153 atoms): 2,022 to 5,559 s each on 4 vCPUs (AMD EPYC, Intel Xeon).", "r²SCAN relaxation, 128 runs (153 atoms): 87 to 717 s each on 16 vCPUs (AMD EPYC, Intel Xeon).", "HSE06 single point, 4 runs (153 atoms): 352 to 826 s each on 16 vCPUs (AMD EPYC, Intel Xeon)."]}